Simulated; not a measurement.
{"formula": "NaB15", "space_group": "Imma", "property": "relaxed structure and ground state", "method": {"name": "r²SCAN0", "program": "dft", "in_general": "The crystal is relaxed with density functional theory in a plane-wave PAW code, using r²SCAN0, a hybrid of r²SCAN with a quarter of exact exchange, with spin. DFT starts from a learned potential's guess (PET-MAD or PET-OMat) where that lies near the starting structure, and from the starting structure too where the guess goes far. A few collinear magnetic orders are tried wherever a moment survives, and the relaxation keeps the starting symmetry unless such an order lowers it. All this is at 0 K, for perfectly ordered crystals, without zero-point energy, spin–orbit coupling, a Hubbard U or long-range dispersion forces. Here r²SCAN relaxes each crystal first and searches its magnetic orders. r²SCAN0 then relaxes it again on a coarser k-mesh, and its energy is corrected to the usual mesh by the change that r²SCAN shows between the two. In HSE06, where we tested it, that leaves an error of about 2 meV per atom in an insulator, and up to 20 in a metal. Where both functionals give a crystal no moments and a gap of over 0.15 eV, and r²SCAN shows that the coarser mesh displaces its structure, that is corrected in the same way."}, "caution": "Some of these results are doubtful; see the notes after them.", "values": {"volume_Å3_per_atom": 7.81, "density_g_per_cm3": 2.46, "formation_energy_eV_per_atom": -0.07, "band_gap_eV": 1.26, "least_direct_gap_eV": 1.31, "magnetic_order": "none"}, "structure": {"cell": {"a": 5.822, "b": 10.229, "c": 8.397}, "sites": [["Na", "4e", 0, 0.25, 0.1618], ["B", "4e", 0, 0.25, 0.756], ["B", "8h", 0, 0.1024, 0.651], ["B", "8h", 0, 0.1449, 0.8967], ["B", "8h", 0, 0.1647, 0.4523], ["B", "16j", 0.1602, 0.0468, 0.3343], ["B", "16j", 0.2469, 0.0815, 0.5355]], "relaxed_in": "r²SCAN0", "starting_structure": "a calculated one from the Materials Project", "before_relaxation": {"space_group": "Imma", "cell": {"a": 5.837, "b": 10.263, "c": 8.427}, "sites": [["Na", "4e", 0, 0.25, 0.1617], ["B", "4e", 0, 0.25, 0.7557], ["B", "8h", 0, 0.1026, 0.6514], ["B", "8h", 0, 0.1452, 0.8965], ["B", "8h", 0, 0.1648, 0.4522], ["B", "16j", 0.1605, 0.0471, 0.3343], ["B", "16j", 0.2473, 0.0815, 0.5357]]}}, "notes_on_the_results": {"notes": ["Relaxed NaB₁₅: space group Imma, 32 atoms in the primitive cell, 7.81 Å³ per atom, 2.46 g/cm³", "Neighbours: Na has 16 B at 2.47 to 2.87 Å [4 more B at 3.19 Å]. B1 has 4 B (2 at 1.60 and 2 at 1.75 Å). B2 has 7 B (3 at 1.75, 3 at 1.79 and 1 at 2.11 Å). B3 has 5 B (3 at 1.60 to 1.71 and 2 at 2.11 to 2.15 Å) and 1 Na at 2.47 Å. B4 has 6 B at 1.74 to 1.82 Å and 1 Na at 2.59 Å. B5 has 6 B at 1.76 to 1.86 Å and 2 Na at 2.70 and 2.87 Å. B6 has 6 B at 1.71 to 1.81 Å and 1 Na at 2.81 Å. The shortest Na–Na distance is 3.27 Å.", "Formation energy: −0.070 eV per atom, from bcc Na (space group Im-3m) and α-rhombohedral B (space group R-3m).", "Magnetism: no moments.", "r²SCAN had relaxed the crystal to 7.89 Å³ per atom.", "Band gap (r²SCAN0): 1.26 eV, indirect, from a point near k = (0, 1, 0.11) to a point near k = (0.07, 1, 0.01). At their nearest, the two edges' k-points lie 0.11 Å⁻¹ apart. The least direct gap is 1.31 eV, at a point near k = (0.07, 1, 0.01). Here k is in the reciprocal axes of the conventional cell. On this structure r²SCAN has no gap. r²SCAN0 is meant for wide gaps. In our tests, those that it put under 5 eV were 0.8 eV too wide on average."], "on_the_method": {"caveats": ["Here k is in the reciprocal axes of the conventional cell. On this structure r²SCAN has no gap. r²SCAN0 is meant for wide gaps. In our tests, those that it put under 5 eV were 0.8 eV too wide on average."]}}, "run_times": {"this_calculation": ["The learned potential PET-MAD, first guess at the structure, which DFT may not use (32 atoms): 14 s on 4 vCPUs (Intel Xeon).", "r²SCAN single point, 4 runs (32 atoms, 45 k-points): from 5 s (light settings) to 15 s on 4 vCPUs, summing to 40 s.", "r²SCAN single point, 3 runs (32 atoms): from 5 s (192 k-points) to 24 s (360 k-points) on 16 vCPUs, summing to 36 s.", "r²SCAN relaxation (32 atoms, 75 k-points, 8 steps): 5 s on 16 vCPUs (AMD EPYC).", "r²SCAN0 relaxation (32 atoms, 45 k-points, 8 steps): 2.6 min on 16 vCPUs (Intel Xeon).", "r²SCAN single point with band energies, 4 runs (32 atoms, 192 k-points): from 5 s (bands at 11 k-points) to 37 s (bands at 515 k-points) on 16 vCPUs, summing to 64 s.", "r²SCAN0 single point (32 atoms, 75 k-points): 30 s on 16 vCPUs (Intel Xeon).", "r²SCAN0 single point with band energies (32 atoms, 75 k-points, bands at 2 k-points): 48 s on 16 vCPUs (Intel Xeon).", "Together these used 95 vCPU-minutes."]}}